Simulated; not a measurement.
{"formula": "Mn2FeO5", "space_group": "Cmcm", "property": "orbital make-up of the electronic states", "method": {"name": "r²SCAN+U (U = 1.7 eV on Mn and 2.5 eV on Fe), with Löwdin's projections of the states", "program": "our DFT code", "known_error": "In our tests on eleven compounds of Cr to Ni, VASP's U, which acts on other orbitals than our DFT code's, gave the d states 1 to 9 points more of the valence edge, in one made the lowest empty state another band's, and moved the d states' centre up by up to 0.4 eV and the anion's p down by up to 0.6 in the five where those were compared, while another choice of orbitals often changes a share by 10 to 60% of itself."}, "notes": ["Our DFT code projects the states on free atoms' orbitals, made orthogonal by Löwdin's method, and our own script averages over energy, so counts and shares are approximate.", "A shell's centre is the mean energy of the middle 80% of its filled states, over all its element's atoms, and its marks are the means around their 10% and 90% points. Its count includes its share of the bonds, so a formally empty shell has one too.", "What a shell has below the lowest energy that is counted, as in the 2s bands of N, O and F, is left out, so its count can be short.", "Energies are from the Fermi level, and states are counted down to −12 eV. A shell may have gaps between its marks, so its centre is a mean and needn't be a level. Weight in a distant band can pull a mark far out, and the centre too.", "The U lowers the filled states of the shell that it acts on and raises the empty ones, so these figures depend on its size.", "Densities of states are of both spins, and are converged to about 5%, except beside narrow peaks and in dips. Those at the Fermi level are averaged over about 0.1 eV, so beside a steep edge they take in its tail.", "The rest of the states lies in shells that aren't named, such as most elements' outer s, or in no orbital, as between the atoms. Most metals' empty p shells aren't projected on, so their neighbours' counts and shares take in part of that weight.", "The remaining notes are on the crystal's structure and ground state.", "r²SCAN+U can choose the wrong magnetic order, or give one to a crystal that really has none."], "caution": "The crystal's structure or ground state is in some doubt; see the notes after the results.", "structure": {"cell": {"a": 3.872, "b": 9.525, "c": 9.56}, "sites": [["Mn", "8f", 0, 0.1381, 0.0596], ["Fe", "4c", 0, 0.8005, 0.25], ["O", "4c", 0, 0.2247, 0.25], ["O", "8f", 0, 0.0518, 0.615], ["O", "8f", 0, 0.3149, 0.5587]], "relaxed_in": "r²SCAN+U (U = 1.7 eV on Mn and 2.5 eV on Fe)", "starting_structure": "a calculated one from the Open Quantum Materials Database"}, "values": {"filled_shells": {"Mn 3d": {"electrons_per_atom": 4.8, "centre_eV": -4.9, "lower_mark_eV": -7.2, "upper_mark_eV": -2.1}, "Fe 3d": {"electrons_per_atom": 5.7, "centre_eV": -6.88, "lower_mark_eV": -8.3, "upper_mark_eV": -2.9}, "O 2p": {"electrons_per_atom": 5.0, "centre_eV": -4.48, "lower_mark_eV": -7.2, "upper_mark_eV": -2.2}}, "states_at_the_fermi_level_per_eV_per_atom": 0.13, "mean_states_per_eV_per_atom_in_ranges_from_the_fermi_level": {"−1.5 to 0 eV": 0.088, "−0.3 to 0 eV": 0.12, "0 to 0.3 eV": 0.17, "0 to 1.5 eV": 0.31}, "shares_at_the_fermi_level_percent": {"Mn 3d": 44, "O 2p": 40, "Fe 3d": 10, "the rest": 6}, "states_at_the_fermi_level_per_eV_per_atom_of_its_element": {"Mn 3d": 0.22, "Fe 3d": 0.1, "O 2p": 0.081}}, "ground_state": {"method": "r²SCAN+U", "program": "our DFT code", "energy_above_hull_meV_per_atom": 54, "magnetic_order": "ferrimagnetic"}, "notes_on_the_results": {"notes": ["Within 1.5 eV of the Fermi level the density of states, per eV and atom and averaged over about 0.1 eV, is highest (0.77) at +1.40 eV. Within 1.5 eV of the Fermi level it is lowest (0.023) at −1.30 eV.", "The remaining notes are on the crystal's structure and ground state.", "The electrons with a U may settle in several states, and this is the lowest that a search found in this cell.", "The crystal comes out as a metal with its U, which suits insulators: a U favours moments, and an order of charges or orbitals that would open a gap can be missed."]}, "run_times": {"this_property": ["Our DFT code, r²SCAN+U single point with density of states (16 atoms, 400 k-points, 2,268-point k-mesh for the density of states, spin-polarised): 1.7 min on 16 vCPUs (AMD EPYC)."]}}